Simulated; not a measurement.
{"formula": "NiCuAu6", "space_group": "I4/mmm", "property": "relaxed structure and formation energy", "method": {"name": "r²SCAN", "program": "dft", "known_error": "On alloys and other crystals with few anions or none in our tests, it missed measured formation enthalpies by 0.05 eV per atom and volumes by 1.5% on average. Its competing phases and elements may have used any of our builds. Put on one zero, their energies agreed within 0.13 meV per atom in nine of ten, but about one magnetic run in fifty ended in another state."}, "notes": ["A learned potential took the relaxation's first steps, and DFT finished it. No distortion of lower symmetry was looked for, except any that an order of spins or orbitals brings, so the crystal may be unstable against one.", "The values with spin–orbit coupling rest on a further run, with no atom moved. All the others leave it out.", "The hull is built from a list of measured and predicted phases of these elements, in the same method. Most of those were relaxed by a learned potential and then loosely by DFT, which in a few left the potential's cell as it was.", "In our tests the cohesive energies of 22 transition metals missed by 0.4 eV per atom on average, and a compound carries its elements' errors in proportion.", "The states at the Fermi level are averaged over about 0.1 eV.", "A label such as Au1 counts that element's sites, in the structure's order.", "The formation energy is relative to ferromagnetic fcc Ni, fcc Cu and fcc Au.", "Our list of phases has no other structure of this formula, so none was compared."], "caution": "Some of these results are doubtful; see the notes after them.", "values": {"formation_energy_eV_per_atom": 0.009, "energy_above_hull_meV_per_atom": 26, "cohesive_energy_eV_per_atom": 3.63, "band_gap_eV": 0.0, "states_at_fermi_level_per_eV_per_atom": 0.41, "unenhanced_sommerfeld_coefficient_mJ_per_K2_per_mol_of_atoms": 0.96, "density_g_per_cm3": 17.04, "volume_Å3_per_atom": 15.89, "magnetic_order": "none", "kind_of_order_is_decided_in_this_method": false, "list_of_orders": [{"order": "parallel spins (0.4 μB on Ni)", "energy_meV_per_magnetic_atom": -2.0}, {"order": "spins opposed in all of the Ni–Ni pairs at 4.17 Å (0.3 μB on Ni)", "energy_meV_per_magnetic_atom": -0.5}, {"order": "no moments", "energy_meV_per_magnetic_atom": 0}], "formation_energy_with_spin_orbit_eV_per_atom": 0.002, "band_gap_with_spin_orbit_eV": 0.0, "states_at_fermi_level_with_spin_orbit_per_eV_per_atom": 0.41, "dimensions_of_bonding": 3, "is_polar": false, "nearest_neighbours_Å": {"Cu–Au": 2.64, "Ni–Au": 2.64, "Au–Au": 2.9}, "neighbours": {"Ni": "8 Au at 2.64 Å and 4 Cu at 2.95 Å [distorted cuboctahedron]", "Cu": "8 Au at 2.64 Å and 4 Ni at 2.95 Å [distorted cuboctahedron]", "Au1": "12 Au (4 at 2.90, 4 at 2.92 and 4 at 2.95 Å) [cuboctahedron]", "Au2": "2 Ni at 2.64 Å, 2 Cu at 2.64 Å and 8 Au (2 at 2.90, 2 at 2.92 and 4 at 2.95 Å)"}, "lowest_mixture_of_other_formulas": [{"formula": "Au", "share_of_atoms": 0.5}, {"formula": "CuAu2", "space_group": "I4/mmm", "share_of_atoms": 0.375, "formation_energy_eV_per_atom": -0.046, "structure_is_from": "Alexandria"}, {"formula": "Ni", "share_of_atoms": 0.125}], "energy_above_that_mixture_meV_per_atom": 26}, "structure": {"cell": {"a": 4.167, "c": 14.637}, "sites": [["Ni", "2a", 0, 0, 0], ["Cu", "2b", 0, 0, 0.5], ["Au", "4e", 0, 0, 0.2491], ["Au", "8g", 0, 0.5, 0.1109]], "relaxed_in": "r²SCAN", "before_relaxation": {"source": "a calculated one from the Alexandria database", "space_group": "I4/mmm", "cell": {"a": 4.213, "c": 14.826}, "sites": [["Ni", "2a", 0, 0, 0], ["Cu", "2b", 0, 0, 0.5], ["Au", "4e", 0, 0, 0.2493], ["Au", "8g", 0, 0.5, 0.1116]]}}, "notes_on_the_results": {"notes": ["The magnetic order is undecided, since the lowest states are too close to rank with confidence. One of them has a net moment of 0.4 μB per formula unit, and the values are for another.", "This is the lowest state found from six collinear starts. The list's distances and energies, per Ni, are from rougher runs with fewer k-points, on the structure relaxed from parallel spins. With the two compared states relaxed and with the full k-points, the lowest of them no longer lies lower."]}, "run_times": {"relaxation_and_ground_state": ["The learned potential PET-OMat, first guess at the structure, which DFT may not use (8 atoms): 9 s on 4 vCPUs (AMD EPYC).", "r²SCAN single point, 10 runs: from 7 s (8 atoms, 288 k-points, light settings) to 46 s (8 atoms, 800 k-points, spin-polarised) on 4 vCPUs (AMD EPYC), summing to 3.3 min.", "r²SCAN single point, 4 runs (16 atoms, spin-polarised): from 17 s (144 k-points, light settings) to 70 s (400 k-points) on 16 vCPUs (AMD EPYC), summing to 2.6 min.", "r²SCAN relaxation (8 atoms, 400 k-points, 8 steps): 26 s on 4 vCPUs (AMD EPYC).", "r²SCAN single point with band energies (8 atoms, 400 k-points, bands at 172 k-points): 25 s on 4 vCPUs (AMD EPYC).", "r²SCAN single point with density of states (8 atoms, 147 k-points, 1,176-point k-mesh for the density of states): 15 s on 4 vCPUs (AMD EPYC).", "r²SCAN+SOC single point with density of states (8 atoms, 147 k-points, 1,176-point k-mesh for the density of states): 19 s on 16 vCPUs (AMD EPYC).", "Together these used 65 vCPU-minutes."]}}